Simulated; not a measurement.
{"formula": "NiSbS", "space_group": "P2_1/c", "property": "orbital make-up of the electronic states", "method": {"name": "r²SCAN, with Löwdin's projections of the states", "program": "our DFT code", "known_error": "In our tests on 61 crystals, our DFT code and VASP agreed within 0.05 eV on a centre and 1 point on a share nine times in ten, but another choice of orbitals often changes a share by 10 to 60% of itself, and typically moves a centre by 0.1 eV, or by 0.3 for an early metal's d and 0.7 for a metal's p."}, "notes": ["Our DFT code projects the states on free atoms' orbitals, made orthogonal by Löwdin's method, and our own script averages over energy, so counts and shares are approximate.", "A shell's centre is the mean energy of the middle 80% of its filled states, over all its element's atoms, and its marks are the means around their 10% and 90% points. Its count includes its share of the bonds, so a formally empty shell has one too.", "Energies are from the Fermi level, and states are counted down to −12 eV, or −17 for Sb 5s, Sb 5p and S 3p. A shell may have gaps between its marks, so its centre is a mean and needn't be a level. Weight in a distant band can pull a mark far out, and the centre too.", "Densities of states are of both spins, and are converged to about 5%, except beside narrow peaks and in dips. Those at the Fermi level are averaged over about 0.1 eV, so beside a steep edge they take in its tail.", "The rest of the states lies in shells that aren't named, such as most elements' outer s, or in no orbital, as between the atoms. Most metals' empty p shells aren't projected on, so their neighbours' counts and shares take in part of that weight.", "These states are calculated without spin–orbit coupling, which would split Sb 5p."], "caution": "The crystal's structure or ground state is in some doubt; see the notes after the results.", "values": {"filled_shells": {"Ni 3d": {"electrons_per_atom": 8.8, "centre_eV": -2.54, "lower_mark_eV": -4.4, "upper_mark_eV": -1.3}, "Sb 5s": {"electrons_per_atom": 1.8, "centre_eV": -9.64, "lower_mark_eV": -12.3, "upper_mark_eV": -3.9}, "Sb 5p": {"electrons_per_atom": 3.1, "centre_eV": -4.08, "lower_mark_eV": null, "upper_mark_eV": -1.4}, "S 3p": {"electrons_per_atom": 4.6, "centre_eV": -4.58, "lower_mark_eV": -7.1, "upper_mark_eV": -1.6}}, "states_at_the_fermi_level_per_eV_per_atom": 0.41, "mean_states_per_eV_per_atom_in_ranges_from_the_fermi_level": {"−1.5 to 0 eV": 0.37, "−0.3 to 0 eV": 0.42, "0 to 0.3 eV": 0.48, "0 to 1.5 eV": 0.49}, "shares_at_the_fermi_level_percent": {"Ni 3d": 49, "S 3p": 20, "Sb 5p": 19, "Sb 5s": 7, "the rest": 5}, "states_at_the_fermi_level_per_eV_per_atom_of_its_element": {"Ni 3d": 0.6, "Sb 5s": 0.085, "Sb 5p": 0.23, "S 3p": 0.24}}, "structure": {"cell": {"a": 6.14, "b": 5.907, "c": 6.206, "beta": 105.59}, "sites": [["Ni", "4e", 0.2248, 0.0163, 0.2375], ["Sb", "4e", 0.351, 0.6253, 0.145], ["S", "4e", 0.1421, 0.1289, 0.8544]], "relaxed_in": "r²SCAN", "starting_structure": "a calculated one from the Alexandria database"}, "ground_state": {"method": "r²SCAN", "program": "our DFT code", "energy_above_hull_meV_per_atom": 20, "magnetic_order": "antiferromagnetic", "kind_of_order_is_decided_in_this_method": false}, "notes_on_the_results": {"notes": ["Part of Sb 5p lies far down, among the s bands, which pull its lower mark down to −8.9 eV, so that isn't given as a value.", "Within 1.5 eV of the Fermi level the density of states, per eV and atom and averaged over about 0.1 eV, is highest (0.70) at the upper end of that range. Within 1.5 eV of the Fermi level it is lowest (0.14) at −0.95 eV.", "The remaining notes are on the crystal's structure and ground state.", "The crystal lies 20 meV per atom above another structure of this formula, a measured one (COD 9012259) in space group P2_13.", "The magnetic order is undecided, since the lowest states are too close to rank with confidence. Only some starts reach its moments, and DFT often gives such a metal moments that the real one lacks, so this one's may not be real."]}, "run_times": {"this_property": ["Our DFT code, r²SCAN single point with density of states, 2 runs (12 atoms, 11×11×11 k-mesh for the density of states, spin-polarised): 10 min (6×6×6 k-mesh) and 10 min (9×9×9 k-mesh) on 16 vCPUs (Intel Xeon)."]}}